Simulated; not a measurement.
{"formula": "BaGeO3", "space_group": "C2/c", "property": "point defect", "of": {"defect": "Al on Ge's site", "site": ["Ge", "4e", 0, 0.8319, 0.25]}, "method": {"name": "r²SCAN supercell at one k-point, searched from several starting structures in PBEsol, relaxed in VASP, given its energies by single points in our DFT code, corrected for its size, and set against HSE06's band edges", "program": "VASP 6.6.1 for the supercells' structures, with our DFT code for their energies, our DFT code for the band edges and the permittivity, and pydefect 0.10.1 for the correction", "known_error": "Twenty-four acceptors' levels were 0.26 eV from measured ones on average, and mostly too deep; formation energies were 0.5 eV off for Schottky and Frenkel pairs, nearly all in halides, and a like calculation of neutral oxygen vacancies was 0.8 eV off. All those tests but the oxygen vacancies' had VASP's energies for the supercells, and not our DFT code's. The cells weren't relaxed again in our DFT code, which would usually change the energies only slightly. A capture's relaxation and emission peak are more sensitive to that."}, "notes": ["The remaining notes are on the crystal's structure and ground state.", "The gap in r²SCAN is typically 20 to 30% too narrow, by our tests."], "caution": "Some of these results are doubtful; see the notes after them.", "values": {"host_band_gap_eV": 5.42, "stable_charges": [1, 0, -1], "transition_levels": [{"charges": "+1/0", "above_valence_band_eV": 0.68, "below_conduction_band_eV": 4.73}, {"charges": "0/-1", "above_valence_band_eV": 1.5, "below_conduction_band_eV": 3.92}], "formation_energy_with_fermi_level_at_valence_band_top_eV": {"+1": null, "0": 2.03, "-1": 3.53}, "formation_energy_with_fermi_level_in_mid_gap_eV": 0.82, "growth_for_these_energies": {"favours_the_defect": "most", "chemical_potentials_from_elements_at_0_K_eV": {"Al": -6.74, "Ge": -3.79}, "in_equilibrium_with": ["O₂ gas at 1000 K and 1 bar", "solid Ba₂GeO₄ from the Materials Project", "solid BaAl₂O₄ from the Materials Project"]}, "unpaired_electrons": {"+1": null, "0": 1, "-1": 0}, "capture_of_a_carrier": {"charge_before": 0, "captures": "electron", "zero_phonon_line_eV": 3.92, "relaxation_energy_eV": 0.94, "mean_phonon_energy_meV": 48, "huang_rhys_factor": null, "classical_barrier_to_nonradiative_capture_eV": null, "emission_peak_if_radiative_eV": 2.99, "emission_width_at_300_K_eV": 0.58}}, "structure": {"cell": {"a": 13.221, "b": 7.651, "c": 11.681, "beta": 111.69}, "sites": [["Ba", "4c", 0.25, 0.25, 0], ["Ba", "8f", 0.0869, 0.2404, 0.4993], ["Ge", "4e", 0, 0.8319, 0.25], ["Ge", "8f", 0.1243, 0.4577, 0.2468], ["O", "4e", 0, 0.3635, 0.25], ["O", "8f", 0.0479, 0.069, 0.8919], ["O", "8f", 0.1093, 0.3078, 0.7484], ["O", "8f", 0.1253, 0.409, 0.1037], ["O", "8f", 0.2212, 0.4085, 0.3885]], "relaxed_in": "r²SCAN", "starting_structure": "a calculated one from the Alexandria database"}, "ground_state": {"method": "r²SCAN", "program": "our DFT code", "energy_above_hull_meV_per_atom": 0, "magnetic_order": "none"}, "notes_on_the_results": {"notes": ["Charges from +3 to −1 were calculated, in a supercell of 90 atoms whose images lie 11.7 Å apart. There, at one mean-value k-point, away from Γ, VASP relaxed 16 defect structures with PBEsol, and then, with r²SCAN, the best at each charge that the defect held. A relaxation stops, often at its first step in the second functional, once it is predicted to gain under 4 meV more in the first or 8 meV in the second, and that gain is counted. One that runs out of steps may have up to 50 meV left. The size correction (after Kumagai and Oba) uses a static permittivity of 7.2 to 8.8 by axis. Of two sites it is on the one that is lowest at a charge of −1, by 0.04 eV in PBEsol. Its other charges were started only there, and on another site its levels may differ.", "Aligned by the mean electrostatic potential, HSE06's valence-band top lies 0.79 eV below r²SCAN's, and its conduction-band bottom 0.38 eV above r²SCAN's, whose gap is 4.25 eV with the supercell's settings. Unless it is said below, a deep level stays put while those edges move, so its depth changes by that edge's shift.", "The formation energies and levels are from single points in our DFT code with r²SCAN, at the same k-point, on the structures that VASP relaxed: the perfect cell's and the defect's at charges of +1, 0 and −1. The elements' energies are our DFT code's too, as the chemical potentials are. The structures, the spins, the orbitals that decide which states count and the relaxation that follows a capture are VASP's. So are r²SCAN's own gap and band edges above, and the energy by which the perfect crystal traps a carrier, which therefore compares only roughly with the energies here.", "At a charge of −1, it has 4 O at 1.72 to 1.79 Å, where Ge had 4 O at 1.72 to 1.80 Å. At a charge of 0, with one unpaired electron and 85% of the atoms' spin on two O, it has 4 O at 1.75 Å, where Ge had 4 O at 1.72 to 1.80 Å. At a charge of +1, it has 4 O at 1.70 to 1.75 Å, where Ge had 4 O at 1.72 to 1.80 Å, and 2 O atoms have moved 1.0 Å off their sites, and two O have formed a bond of 1.55 Å.", "At a charge of 0 the defect can capture an electron from the conduction-band bottom, which frees 3.92 eV. The atoms then move, by 3.6 amu^½ Å in mass-weighted distance, and give 0.94 eV to phonons, so the emission peaks at 2.99 eV. Of that relaxation, 0.38 eV is the correction for the cell's size, mostly for the ions' polarisation beyond it. The motion and its forces are only those within the cell. By the forces that set off that motion, the phonons' mean energy is 48 meV. That makes the band 0.50 eV wide at half its height in the cold, and 0.58 eV at 300 K. The classical barrier to capture and the Huang–Rhys factor are too sensitive to the small forces that were left on the initial structure to be given. Any error in HSE06's gap passes into these energies. Stiff modes rule the phonons' mean energy, so a Huang–Rhys factor made from it would be a lower bound. The electron is taken from its band's edge, though by this method it first traps itself in this crystal, by 0.33 eV, which would lower the zero-phonon line by as much. In our tests in GaN, this method's emission peaks were 0.15 to 0.9 eV too low.", "O₂ is taken as no richer than at 1000 K and 1 bar, and all else is at 0 K. With the Fermi level less than 1.89 eV below the conduction-band bottom its energy is below zero, so it would form until it had pushed the Fermi level back.", "The level (+1/0) lies inside r²SCAN's own valence band, and would leave the gap if it moved with that edge to HSE06's. By this method, the last hole at a charge of +1 is bound hardly more deeply, if at all, than one that traps itself in the perfect crystal, which gains 0.85 eV with its self-interaction avoided. So it may belong or pass to the host, and that charge may not be stable. This Al has no valence electron left to give once the defect's charge is −1, so at +1 the further holes are on the host's atoms. Only the nearest neighbours are listed, so longer bonds may be left out. HSE06 often makes so wide a gap too narrow, by a few tenths of an eV or, in the widest, by over 2 eV, so levels may lie further from one edge or both than is given, and one just inside the true gap may be missed. The edges' error also passes into the formation energies of charged states, and of those with a shallow or localised carrier.", "With two or more holes, this defect may have a lower structure than the search found, since two O atoms can then bond, and not every pair was tried. So the values that this is likeliest to change aren't given, and the others are for the structures that were found."]}, "run_times": {"this_property": ["Our DFT code, r²SCAN single point (30 atoms, 18 k-points): 13 s on 4 vCPUs (AMD EPYC).", "Our DFT code, HSE06 single point with band energies (30 atoms, 15 k-points, bands at 1 k-point): 3.1 min on 16 vCPUs (AMD EPYC).", "Our DFT code, r²SCAN single point with band energies (30 atoms, 42 k-points, bands at 4 k-points): 9 s on 16 vCPUs (AMD EPYC).", "Our DFT code, r²SCAN DFPT Γ-point phonons, permittivity and Born charges with their ground state (30 atoms, 18 k-points, further k-points of its own for the field's response): 1.8 min on 16 vCPUs (AMD EPYC).", "pydefect, finite-size charge corrections, 17 runs: 2 to 3 s each on 4 vCPUs (AMD EPYC), summing to 45 s.", "Our DFT code, r²SCAN single point, 4 runs (90 atoms, 1 k-point): from 27 s to 1.7 min (spin-polarised) on 4 vCPUs (Intel Xeon), summing to 4.0 min.", "Its runs, timed or not, include those on the perfect crystal, and any on an element, but not those behind its hull of competing phases."]}}